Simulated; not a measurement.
{"formula": "HfZrS6", "space_group": "Pm", "property": "effective masses", "method": {"name": "r²SCAN+rVV10 without spin–orbit coupling or phonons, as the bare bands' conductivity masses, averaged over each edge's carriers at 300 K", "program": "The DFT code and BoltzTraP2 26.3.1", "known_error": "In our tests against HSE06 with spin–orbit coupling, r²SCAN's mean masses were 8% off for the electrons of 12 semiconductors and 13% off for the holes of nine, which were mostly too light."}, "notes": ["The layers lie in the ab plane.", "A carrier's mass is the harmonic mean over directions.", "The distance to the next band is the least at one k-point, among the states within 0.1 eV of the edge.", "Coordinates of k are in the reciprocal axes of the conventional cell.", "The remaining notes are on the crystal's structure and ground state.", "The gap in r²SCAN+rVV10 is typically 20 to 30% too narrow, by our tests."], "structure": {"cell": {"a": 5.125, "b": 3.616, "c": 9.001, "beta": 97.41}, "sites": [["Hf", "1a", 0, 0, 0], ["Zr", "1b", 0.4303, 0.5, 0.6905], ["S", "1a", 0.1865, 0, 0.516], ["S", "1a", 0.478, 0, 0.9007], ["S", "1a", 0.5898, 0, 0.5132], ["S", "1b", 0.2441, 0.5, 0.1722], ["S", "1b", 0.839, 0.5, 0.175], ["S", "1b", 0.9532, 0.5, 0.7931]], "relaxed_in": "r²SCAN+rVV10", "starting_structure": "a calculated one from the Materials Project"}, "values": {"electron_mass_mₑ": 0.76, "electron_masses_by_direction_mₑ": {"along b": 0.33, "at 2° from a": 1.2, "at 2° from the normal to the ab plane": 14}, "electron_mass_within_layers_mₑ": 0.52, "electron_density_of_states_mass_mₑ": 1.5, "effective_density_of_conduction_states_at_300_K_per_cm3": 4.4e+19, "conduction_bottom_at": "zone-boundary point k = (0, 0, 0.5)", "distance_to_the_next_conduction_band_eV": 0.56, "hole_mass_mₑ": 0.93, "hole_masses_by_direction_mₑ": {"along b": 0.44, "along a": 1.4, "normal to the ab plane": 4.6}, "hole_mass_within_layers_mₑ": 0.66, "hole_density_of_states_mass_mₑ": 2.2, "effective_density_of_valence_states_at_300_K_per_cm3": 8.2e+19, "valence_top_at": "near k = (0.23, 0, −0.02)", "distance_to_the_next_valence_band_eV": 0.0}, "ground_state": {"method": "r²SCAN+rVV10", "program": "dft", "energy_above_hull_meV_per_atom": 0, "magnetic_order": "none"}, "run_times": {"this_property": ["r²SCAN+rVV10 single point with band energies, 5 runs (8 atoms, 60 k-points): from 8 s (bands at 102 k-points) to 12 s (bands at 320 k-points) on 16 vCPUs (AMD EPYC), summing to 52 s.", "r²SCAN+rVV10 single point with band energies (8 atoms, 60 k-points, bands at 1 k-point): 9 s on 4 vCPUs (AMD EPYC).", "BoltzTraP2, band interpolation and Boltzmann transport (8 atoms, 7 bands, 606 irreducible k-points): 8 s on 4 vCPUs (AMD EPYC).", "Together these used 15 vCPU-minutes."]}}